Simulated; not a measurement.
{"formula": "CaNiSn", "space_group": "Pnma", "property": "orbital make-up of the electronic states", "method": {"name": "r²SCAN, with Löwdin's projections of the states", "program": "our DFT code", "known_error": "In our tests on 61 crystals, our DFT code and VASP agreed within 0.05 eV on a centre and 1 point on a share nine times in ten, but another choice of orbitals often changes a share by 10 to 60% of itself, and typically moves a centre by 0.1 eV, or by 0.3 for an early metal's d and 0.7 for a metal's p."}, "notes": ["Our DFT code projects the states on free atoms' orbitals, made orthogonal by Löwdin's method, and our own script averages over energy, so counts and shares are approximate.", "A shell's centre is the mean energy of the middle 80% of its filled states, over all its element's atoms, and its marks are the means around their 10% and 90% points. Its count includes its share of the bonds, so a formally empty shell has one too.", "Energies are from the Fermi level, and states are counted down to −12 eV, or −17 for Sn 5s and Sn 5p. A shell may have gaps between its marks, so its centre is a mean and needn't be a level. Weight in a distant band can pull a mark far out, and the centre too.", "Densities of states are of both spins, and are converged to about 5%, except beside narrow peaks and in dips. Those at the Fermi level are averaged over about 0.1 eV, so beside a steep edge they take in its tail.", "The rest of the states lies in shells that aren't named, such as most elements' outer s, or in no orbital, as between the atoms. Most metals' empty p shells aren't projected on, so their neighbours' counts and shares take in part of that weight.", "The empty d shell of Ca is projected on for the shares, and not for the counts.", "The d shell of Ca is wide enough to take in part of the neighbours' states, so its weight at the Fermi level can be too high.", "These states are calculated without spin–orbit coupling, which would split Sn 5p."], "values": {"filled_shells": {"Ni 3d": {"electrons_per_atom": 9.0, "centre_eV": -1.52, "lower_mark_eV": -2.4, "upper_mark_eV": -0.8}, "Sn 5s": {"electrons_per_atom": 1.6, "centre_eV": -7.57, "lower_mark_eV": -8.9, "upper_mark_eV": -4.1}, "Sn 5p": {"electrons_per_atom": 3.5, "centre_eV": -2.5, "lower_mark_eV": -4.3, "upper_mark_eV": -0.5}}, "states_at_the_fermi_level_per_eV_per_atom": 0.54, "mean_states_per_eV_per_atom_in_ranges_from_the_fermi_level": {"−1.5 to 0 eV": 1.49, "−0.3 to 0 eV": 0.55, "0 to 0.3 eV": 0.52, "0 to 1.5 eV": 0.4}, "shares_at_the_fermi_level_percent": {"Sn 5p": 34, "Ni 3d": 34, "Ca 3d": 20, "Sn 5s": 2, "the rest": 9}, "states_at_the_fermi_level_per_eV_per_atom_of_its_element": {"Ca 3d": 0.33, "Ni 3d": 0.55, "Sn 5s": 0.036, "Sn 5p": 0.56}}, "structure": {"cell": {"a": 7.351, "b": 4.52, "c": 7.513}, "sites": [["Ca", "4c", 0.0176, 0.25, 0.1879], ["Ni", "4c", 0.3133, 0.25, 0.9077], ["Sn", "4c", 0.1769, 0.25, 0.5856]], "relaxed_in": "r²SCAN", "starting_structure": "a calculated one from the Open Quantum Materials Database"}, "ground_state": {"method": "r²SCAN", "program": "our DFT code", "energy_above_hull_meV_per_atom": 4, "magnetic_order": "none"}, "notes_on_the_results": {"notes": ["Within 1.5 eV of the Fermi level the density of states, per eV and atom and averaged over about 0.1 eV, is highest (4.54) at −1.40 eV. It stays above half of that from −1.58 to −1.23 eV, which reaches beyond those 1.5 eV. Within 1.5 eV of the Fermi level it is lowest (0.22) at the upper end of that range."]}, "run_times": {"this_property": ["Our DFT code, r²SCAN single point with density of states, 2 runs (12 atoms, 200 k-points, 1,215-point k-mesh for the density of states): 29 to 36 s each on 16 vCPUs (AMD EPYC).", "Of these, the runs added for the analysis of the shells (methods run: r²SCAN) used 9.6 vCPU-minutes.", "Of these, the runs added for the analysis of the Fermi level (methods run: r²SCAN) used 7.7 vCPU-minutes.", "A calculation may also rest on runs that weren't added for it."]}}